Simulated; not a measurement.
{"formula": "CoNi9Ge2", "space_group": "P4/mmm", "property": "orbital make-up of the electronic states", "method": {"name": "r²SCAN, with Löwdin's projections of the states", "program": "our DFT code", "known_error": "In our tests on 61 crystals, our DFT code and VASP agreed within 0.05 eV on a centre and 1 point on a share nine times in ten, but another choice of orbitals often changes a share by 10 to 60% of itself, and typically moves a centre by 0.1 eV, or by 0.3 for an early metal's d and 0.7 for a metal's p."}, "notes": ["Our DFT code projects the states on free atoms' orbitals, made orthogonal by Löwdin's method, and our own script averages over energy, so counts and shares are approximate.", "A shell's centre is the mean energy of the middle 80% of its filled states, over all its element's atoms, and its marks are the means around their 10% and 90% points. Its count includes its share of the bonds, so a formally empty shell has one too.", "Energies are from the Fermi level, and states are counted down to −12 eV, or −17 for Ge 4s and Ge 4p. A shell may have gaps between its marks, so its centre is a mean and needn't be a level. Weight in a distant band can pull a mark far out, and the centre too.", "Densities of states are of both spins, and are converged to about 5%, except beside narrow peaks and in dips. Those at the Fermi level are averaged over about 0.1 eV, so beside a steep edge they take in its tail.", "The rest of the states lies in shells that aren't named, such as most elements' outer s, or in no orbital, as between the atoms. Most metals' empty p shells aren't projected on, so their neighbours' counts and shares take in part of that weight.", "The remaining notes are on the crystal's structure and ground state.", "r²SCAN puts the magnetic metals Cr, Fe and Co too low in energy beside many of their compounds, so one that has been made can seem unstable, most of all where that element is among its competing phases.", "r²SCAN can give a metal moments that are too large, or that the real one lacks, and can choose the wrong order."], "caution": "The crystal's structure or ground state is in some doubt; see the notes after the results.", "values": {"filled_shells": {"Co 3d": {"electrons_per_atom": 7.6, "centre_eV": -3.04, "lower_mark_eV": -5.0, "upper_mark_eV": -0.8}, "Ni 3d": {"electrons_per_atom": 8.8, "centre_eV": -2.21, "lower_mark_eV": -4.2, "upper_mark_eV": -0.8}, "Ge 4s": {"electrons_per_atom": 1.5, "centre_eV": -9.9, "lower_mark_eV": -11.8, "upper_mark_eV": -3.5}, "Ge 4p": {"electrons_per_atom": 3.1, "centre_eV": -5.02, "lower_mark_eV": -7.4, "upper_mark_eV": -2.1}}, "states_at_the_fermi_level_per_eV_per_atom": 0.6, "mean_states_per_eV_per_atom_in_ranges_from_the_fermi_level": {"−1.5 to 0 eV": 1.7, "−0.3 to 0 eV": 0.72, "0 to 0.3 eV": 0.59, "0 to 1.5 eV": 0.59}, "shares_at_the_fermi_level_percent": {"Ni 3d": 83, "Co 3d": 8, "Ge 4p": 3, "Ge 4s": 1, "the rest": 5}, "states_at_the_fermi_level_per_eV_per_atom_of_its_element": {"Co 3d": 0.61, "Ni 3d": 0.66, "Ge 4s": 0.029, "Ge 4p": 0.12}}, "structure": {"cell": {"a": 3.523, "c": 10.559}, "sites": [["Co", "1a", 0, 0, 0], ["Ni", "1c", 0.5, 0.5, 0], ["Ni", "2e", 0, 0.5, 0.5], ["Ni", "2h", 0.5, 0.5, 0.3329], ["Ni", "4i", 0, 0.5, 0.1636], ["Ge", "2g", 0, 0, 0.3324]], "relaxed_in": "r²SCAN", "starting_structure": "a calculated one from the Alexandria database"}, "ground_state": {"method": "r²SCAN", "program": "our DFT code", "energy_above_hull_meV_per_atom": 21, "magnetic_order": "ferromagnetic", "kind_of_order_is_decided_in_this_method": false}, "notes_on_the_results": {"notes": ["Within 1.5 eV of the Fermi level the density of states, per eV and atom and averaged over about 0.1 eV, is highest (3.00) at −1.40 eV. Within 1.5 eV of the Fermi level it is lowest (0.33) at the upper end of that range.", "The remaining notes are on the crystal's structure and ground state.", "The magnetic order is undecided, since the lowest states are too close to rank with confidence."]}, "run_times": {"this_property": ["Our DFT code, r²SCAN single point with density of states (12 atoms, 400 k-points, 2,527-point k-mesh for the density of states, spin-polarised): 53 s on 16 vCPUs (AMD EPYC)."]}}